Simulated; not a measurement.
{"formula": "InGa3Sb4", "space_group": "P-43m", "property": "surface energy and band edges", "of": {"face": "(1 1 0)", "terminations": ["Ga2Sb2, with InGaSb2 at 2.20 Å beneath it as cut", "InGaSb2, with Ga2Sb2 at 2.20 Å beneath it as cut"]}, "method": {"name": "r²SCAN+rVV10 on a slab, with HSE06 for the band edges that are marked so", "program": "dft", "known_error": "In our tests on ten faces, ionisation energies were on average 0.4 eV off in HSE06 and 0.8 in r²SCAN, and up to 1.1 and 1.7 too low (MgO), and seven faces' affinities 0.3 and 0.4 eV off on average, and up to 0.9 and 1.2; the surface energy is untested."}, "notes": ["The cut breaks 5.5 Ga–Sb (2.66 Å) and 1.8 In–Sb (2.78 Å) bonds per nm², for the two new faces together.", "The slab's two sides differ, so its energy and stress are their means, and any pair of numbers is in the order of the terminations.", "The slab is bare and stoichiometric. A learned potential (PET-OMat) chose its cut and starting positions, from which r²SCAN+rVV10 relaxed it, with its middle held. A reconstruction may have been missed.", "The remaining notes are on the crystal's structure and ground state.", "With spin–orbit coupling a gap in r²SCAN+rVV10 is usually too narrow, so it needn't be nearer the real one than the gap without."], "caution": "Some of these results are doubtful; see the notes after them.", "values": {"mean_surface_energy_J_per_m2": 0.63, "ionisation_energy_eV": [4.69, 4.62], "electron_affinity_eV": [4.5, 4.43], "ionisation_energy_hse06_eV": [4.82, 4.75], "electron_affinity_hse06_eV": [4.29, 4.21], "mean_tensile_surface_stress_averaged_over_directions_N_per_m": 0.5, "outer_atoms_move_out_from_slab_middle_A": [{"Sb": 0.31, "Ga": -0.52}, {"In": -0.44, "Ga": -0.56, "Sb": 0.24}]}, "structure": {"cell": {"a": 6.211}, "sites": [["In", "1a", 0, 0, 0], ["Ga", "3c", 0, 0.5, 0.5], ["Sb", "4e", 0.2583, 0.2583, 0.2583]], "relaxed_in": "r²SCAN+rVV10", "starting_structure": "an ordered model of a disordered alloy, made by putting other elements into a structure from the Materials Project or the Crystallography Open Database and relaxing it with the learned potential PET-OMat", "slab": {"atoms": 40, "thickness_A": 22.0, "surface_cell": {"a": 6.21, "b": 8.78, "gamma": 90.0}}}, "ground_state": {"method": "r²SCAN+rVV10", "program": "dft", "energy_above_hull_meV_per_atom": 14, "magnetic_order": "none"}, "notes_on_the_results": {"notes": ["The values leave out spin–orbit coupling, which takes the crystal's gap from 0.19 to 0.00 eV, and can move both band edges. If it inverts the bands, the real face may have states that cross the gap.", "The remaining notes are on the crystal's structure and ground state.", "In r²SCAN+rVV10, a gap as narrow as this crystal's is often half the real one, or less."]}, "run_times": {"this_property": ["The learned potential PET-OMat, first guess at the structure, which DFT may not use (8 atoms): 8 s on 4 vCPUs (Intel Xeon).", "The learned potential PET-OMat, screening and relaxations of candidate slabs, 3 runs (at most 128 atoms): from 75 s (1 face) to 5.4 min (9 faces) on 16 vCPUs (AMD EPYC), summing to 8.2 min.", "r²SCAN+rVV10 single point, 17 runs: from 14 s (24 atoms, 25 k-points, cell with vacuum) to 6.7 min (96 atoms, 20 k-points, cell with vacuum) on 16 vCPUs (AMD EPYC), summing to 30 min.", "r²SCAN+rVV10 single point, 6 runs: from 11 s (8 atoms, 150 k-points) to 76 s (8 atoms, 864 k-points) on 4 vCPUs (AMD EPYC), summing to 3.2 min.", "r²SCAN+rVV10 relaxation in a fixed cell, 9 runs (cell with vacuum): from 11 s (24 atoms, 16 k-points, 4 steps) to 6.7 min (96 atoms, 9 k-points, 6 steps) on 16 vCPUs (AMD EPYC), summing to 20 min.", "r²SCAN+rVV10 single point with band energies, 4 runs (cell with vacuum): from 26 s (32 atoms, 25 k-points, bands at 11 k-points) to 8.5 min (96 atoms, 20 k-points, bands at 14 k-points) on 16 vCPUs (AMD EPYC), summing to 16 min.", "r²SCAN+rVV10 single point with band energies, 2 runs (8 atoms, bands at 1 k-point): 5 s (54 k-points) and 6 s (5×5×5 k-mesh) on 4 vCPUs (AMD EPYC).", "HSE06 single point with band energies, 2 runs (8 atoms, 54 k-points, bands at 2 k-points): 25 to 32 s each on 16 vCPUs (AMD EPYC).", "HSE06 single point, 2 runs (24 atoms, cell with vacuum): 8.1 min (9 k-points) and 9.9 min (6 k-points) on 16 vCPUs (AMD EPYC).", "HSE06 single point, 2 runs (64 atoms, 4 k-points, cell with vacuum): 72 min to 2.5 h each on 32 vCPUs.", "Together these used 145 vCPU-hours.", "These runs were for 5 cuts of its faces together."]}}